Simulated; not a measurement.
{"formula": "SrCoNpO5", "space_group": "C2/c", "property": "Mössbauer parameters", "of": {"nucleus": "237Np"}, "method": {"name": "r²SCAN", "program": "dft", "known_error": "In our tests its isomer shifts missed 6 measured ones by 6 mm/s on average, of a range of 92."}, "notes": ["The parameters are for atoms at rest. They are calculated with harder PAW data than usual. Velocities are for the γ ray of 59.54 keV. They are calculated without the U, on the structure and in the magnetic order that r²SCAN+U gave. The coupling is eQVzz, for the ground level's tabulated quadrupole moment Q of +3886 mb (Stone, IAEA, INDC(NDS)-0833, 2021).", "The isomer shift is against NpAl₂, from the density at the nucleus by a straight line that is fitted to the measured shifts of 6 sites. So few sites, of which only one is in a metal, make the known error itself unsure. The one of Np(VI) was missed by 16 mm/s when it was left out of the fit. We haven't compared this nucleus's calculated couplings with measured ones.", "Spin–orbit coupling is left out, which can move the gradients at and beside Np. In our tests it moved some heavy elements' by next to nothing, and Bi's in Bi₂Se₃ by over half.", "The gradients are those of the magnetic state, whose order, uneven filling of the orbitals or slight distortion can give a site a gradient or an asymmetry that the structure's symmetry forbids.", "The line was fitted to shifts from −57 to +35 mm/s, so one outside that range may be further off.", "The remaining notes are on the crystal's structure and ground state.", "The ground state's moments on neptunium are the spins alone, without the orbital moments that spin–orbit coupling brings. The real moments on neptunium, and their order, may be quite different, or they may vanish.", "In our tests on oxides, the gap in r²SCAN with a U missed measured ones by 0.5 eV on average, and was about as often too wide as too narrow.", "With spin–orbit coupling a gap in r²SCAN+U is usually too narrow, so it needn't be nearer the real one than the gap without.", "r²SCAN+U can choose the wrong magnetic order, or give one to a crystal that really has none."], "caution": "The crystal's structure or ground state is in some doubt; see the notes after the results.", "values": {"sites": {"Np": {"isomer_shift_mm_per_s": -60, "quadrupole_coupling_mm_per_s": null}}}, "structure": {"cell": {"a": 7.027, "b": 9.615, "c": 7.93, "beta": 114.38}, "sites": [["Sr", "4e", 0, 0.3304, 0.25], ["Co", "4e", 0, 0.6874, 0.25], ["Np", "4a", 0, 0, 0], ["O", "4e", 0, 0.0749, 0.25], ["O", "8f", 0.0975, 0.1991, 0.5981], ["O", "8f", 0.1967, 0.449, 0.9131]], "relaxed_in": "r²SCAN+U (U = 2.3 eV on Co and 1 eV on Np)", "starting_structure": "a calculated one from the Alexandria database"}, "ground_state": {"method": "r²SCAN+U", "program": "dft", "energy_above_hull_meV_per_atom": 71, "magnetic_order": "ferromagnetic"}, "notes_on_the_results": {"notes": ["At Np the calculation gives a quadrupole coupling eQVzz of −40.02 mm/s, from Vzz = −20.5 at 82° to its shortest bond (to O) and η = 0.73, with Vzz in 10²¹ V/m².", "No quadrupole coupling is given as a value, since the f shell may be partly filled, and this calculation can't be relied on for which of its orbitals are filled.", "No hyperfine field is given, since at Np it usually comes mostly from the 5f electrons' orbital moment, which needs spin–orbit coupling.", "The remaining notes are on the crystal's structure and ground state.", "The gap depends on the magnetic order: on the k-points of the final runs in r²SCAN+U, an order with opposed spins at +1.1 meV per Co or Np atom has a gap about 0.4 eV wider than the given order's.", "The electrons with a U may settle in several states, and this is the lowest that a search found in this cell."]}, "run_times": {"this_property": ["r²SCAN single point (16 atoms, 45 k-points, spin-polarised): 70 s on 4 vCPUs (Intel Xeon).", "r²SCAN single point (16 atoms, 160 k-points, spin-polarised): 46 s on 16 vCPUs (Intel Xeon).", "r²SCAN single point with electric field gradients (16 atoms, 160 k-points, spin-polarised, 800 eV cutoff): 69 s on 16 vCPUs (Intel Xeon).", "Together these used 35 vCPU-minutes."]}}